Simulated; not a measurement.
{"material": "Ti₃Pt on SiGe(110)", "family": "metallic compounds on silicon and germanium", "design": {"semiconductor": "SiGe", "face": "(110)", "contact": "Ti3Pt"}, "name": "Ti₃Pt on SiGe(110)", "semiconductor": "SiGe", "semiconductor_face": "(110)", "contact": "Ti3Pt", "contact_structure": "relaxed from COD 1523943", "contact_space_group": "Pm-3n", "spin": "none, so any magnetic order is left out", "terminating_element": null, "segregated_element": null, "method": "Periodic cells of alternating semiconductor and contact, each with two interfaces and its own orientation of the contact, which takes the strain. The learned potential PET-MAD chose each cell's endings and arrangement. Our DFT code then relaxed all but the semiconductor's middle in r²SCAN (PAW, 480 eV). A barrier joins r²SCAN's Fermi level to the bulk's HSE06 band edges through the electrostatic potential in that middle, with spin–orbit coupling in the valence edge. It and the interface energy are means of the cell's two interfaces. The interface energy is against the bulk semiconductor and the strained contact, whose strain energy is the learned potential's, at the chemical potentials given, which are in the middle of any range that is left free, and against the pure element for any added atoms. That with no reservoir has each cell at the potentials that favour it least, of those that the two crystals allow. A relaxation has settled once its forces are under 0.12 eV/Å and the next step promises under 0.03 eV, or once they are under 0.35 eV/Å and two steps have gained under 0.03 eV.", "check_against_measurements": {"summary": "This method failed its comparison with measurements on such contacts. Against published barriers of 12 compound contacts on Si and Ge, half of them sputtered nitrides and most with one reading, it was 0.30 eV off (root mean square). The difference between two contacts was 0.36 eV off, which is worse than the 0.26 eV of predicting none, and had the right sign in only 7 of 18 pairs that differ by 0.2 eV or more. Three of the nitrides, including the worst miss, had an amorphous layer at the interface, which the calculation lacks, but it fails without them too. SiGe and interface energies are unchecked. So these values are this method's, and aren't known to be a real contact's.", "properties": {}}, "notes": ["every interface is clean and at 0 K; the search lets the outer 3 to 4 Å of each crystal mix, which for a reactive metal can take up most or all of the contact, as that may be only 11 Å thick", "the search is short and can miss the lowest arrangement, and the barriers have no image lowering or band bending", "the k-mesh is shifted to leave out the zone's centre, so states at a band's very edge aren't sampled; a negative barrier means that the Fermi level lies in the band, and its size is rough", "VASP supplied the band edges' small steps from the k-mesh to the true extrema, and the spin–orbit shift", "SiGe is an ordered crystal, which stands for the alloy with equal parts"], "caution": "Some of these results are doubtful; see the notes after them.", "electron_barrier_eV": 0.47, "hole_barrier_eV": 0.56, "hse06_band_gap_eV": 1.03, "interface_energy_J_per_m2": 0.2, "interface_energy_with_no_reservoir_J_per_m2": 0.26, "values_are": "means over the cells", "cells_without_a_result": 0, "barrier_standard_error_eV": 0.14, "barrier_standard_error_is": "from the 0.14 eV by which such a contact's cells usually scatter", "chemical_potentials_against_the_elements_eV": {"Si": 0.01, "Ge": 0.01, "Ti": -0.46, "Pt": -1.41}, "cells": [{"contact_face": "(110)", "contact_strains_percent": [-4.4, -4.4], "area_angstrom2": 65.2, "formula": "Ge36Pt16Si38Ti49", "electron_barrier_eV": 0.47, "hole_barrier_eV": 0.56, "interface_energy_J_per_m2": 0.2, "depth_of_the_deepest_atom_whose_bonding_differs_from_the_bulks_angstrom": 4.0, "k_mesh": [4, 4, 1], "largest_force_eV_per_angstrom": 0.06, "relaxation_settled": true, "thickest_mixed_layer_angstrom": 2.5, "contact_atoms": 65, "contact_atoms_over_3.6_angstrom_from_the_semiconductors": 36, "structure_from_the_learned_potential": {"lattice_angstrom": [[3.921, 5.545, 0.0], [-7.841, 5.545, 0.0], [2.185, 1.024, 38.246]], "species": ["Ti", "Ti", "Ti", "Ti", "Pt", "Pt", "Pt", "Pt", "Ti", "Ti", "Ge", "Ti", "Ti", "Si", "Ti", "Ti", "Si", "Ge", "Ti", "Si", "Ge", "Si", "Si", "Ti", "Ge", "Si", "Si", "Ge", "Ge", "Ge", "Si", "Si", "Si", "Si", "Ge", "Ge", "Ge", "Si", "Si", "Si", "Ge", "Ge", "Ge", "Si", "Si", "Si", "Ge", "Ge", "Ge", "Si", "Si", "Si", "Ge", "Ge", "Ge", "Si", "Si", "Si", "Ge", "Ge", "Ge", "Si", "Si", "Si", "Ge", "Ge", "Ge", "Si", "Si", "Si", "Ge", "Ge", "Ge", "Si", "Ge", "Si", "Si", "Ge", "Ge", "Ge", "Si", "Ge", "Ge", "Si", "Si", "Si", "Si", "Ti", "Si", "Ge", "Ti", "Ge", "Ti", "Ti", "Ti", "Pt", "Pt", "Pt", "Pt", "Ti", "Ti", "Ti", "Ti", "Ti", "Ti", "Ti", "Ti", "Ti", "Ti", "Ti", "Ti", "Pt", "Pt", "Pt", "Pt", "Ti", "Ti", "Ti", "Ti", "Ti", "Ti", "Ti", "Ti", "Ti", "Ti", "Ti", "Ti", "Pt", "Pt", "Pt", "Pt", "Ti", "Ti", "Ti", "Ti", "Ti", "Ti", "Ti", "Ti"], "cartesian_positions_angstrom": [[-0.573, 3.205, -14.535], [-7.393, 5.943, -14.499], [-3.537, 3.109, -14.445], [-4.493, 5.846, -14.386], [-5.829, 8.002, -13.595], [1.799, 6.638, -13.585], [-2.034, 5.214, -13.564], [-2.106, 9.313, -13.526], [-4.454, 10.213, -12.456], [0.656, 4.444, -12.334], [-0.102, 1.886, -12.338], [-0.61, 7.173, -12.215], [-3.509, 7.06, -12.174], [-4.184, 4.31, -12.152], [-1.904, 3.559, -11.545], [-6.017, 5.967, -11.606], [-5.427, 8.412, -11.057], [1.684, 6.547, -10.881], [-2.546, 9.075, -10.658], [-0.256, 5.169, -10.025], [-2.054, 6.681, -9.896], [-4.04, 5.245, -9.992], [3.716, 5.458, -9.911], [-0.009, 2.539, -9.819], [-5.942, 6.514, -9.096], [-1.86, 2.666, -8.014], [-1.971, 8.188, -7.964], [-3.875, 3.983, -7.924], [-3.897, 9.658, -7.884], [-0.04, 4.283, -7.748], [1.909, 2.865, -7.672], [-3.94, 5.467, -5.961], [-7.823, 5.532, -5.901], [0.026, 5.638, -5.831], [-2.006, 6.91, -5.901], [-5.87, 6.902, -5.814], [2.017, 6.981, -5.931], [-1.96, 8.317, -3.921], [-5.881, 8.317, -3.921], [-1.96, 2.772, -3.921], [-3.921, 4.158, -3.921], [-3.921, 9.703, -3.921], [0.0, 4.158, -3.921], [-3.921, 5.545, -1.96], [0.0, 0.0, -1.96], [0.0, 5.545, -1.96], [-1.96, 6.931, -1.96], [-5.881, 6.931, -1.96], [1.96, 6.931, -1.96], [-1.96, 8.317, 0.0], [-5.881, 8.317, 0.0], [-1.96, 2.772, 0.0], [-3.921, 4.158, 0.0], [-3.921, 9.703, 0.0], [0.0, 4.158, 0.0], [-3.921, 5.545, 1.96], [-7.841, 5.545, 1.96], [0.0, 5.545, 1.96], [-1.96, 6.931, 1.96], [-5.881, 6.931, 1.96], [1.96, 6.931, 1.96], [-1.96, 8.317, 3.921], [1.96, 2.772, 3.921], [-1.96, 2.772, 3.921], [-3.921, 4.158, 3.921], [-3.921, 9.703, 3.921], [0.0, 4.158, 3.921], [-3.933, 5.518, 5.904], [-7.841, 5.55, 5.918], [0.004, 5.529, 5.903], [-1.971, 6.892, 5.816], [-5.872, 6.94, 5.91], [1.959, 6.934, 5.889], [-1.997, 8.366, 7.68], [0.021, 4.109, 7.864], [-1.966, 2.755, 7.875], [-5.868, 8.306, 7.897], [-3.934, 4.141, 7.892], [-3.943, 9.744, 7.928], [-2.039, 6.783, 9.381], [0.021, 5.491, 9.833], [2.024, 6.833, 9.791], [-5.888, 6.98, 9.898], [-4.036, 5.372, 9.98], [-3.832, 10.94, 10.073], [-2.178, 3.193, 11.29], [-1.665, 8.208, 11.323], [-1.883, 5.625, 11.596], [-5.736, 8.303, 12.084], [0.12, 4.146, 12.115], [-0.234, 1.416, 12.144], [-3.748, 7.016, 12.435], [0.546, 6.874, 12.41], [-4.225, 4.331, 12.438], [-3.43, 9.756, 12.46], [2.124, 4.873, 13.605], [-5.822, 6.237, 13.668], [-1.843, 3.444, 13.701], [-1.731, 7.652, 13.753], [-0.351, 5.514, 14.517], [0.628, 2.762, 14.524], [-3.263, 5.56, 14.62], [-4.288, 8.343, 14.664], [-1.829, 1.347, 15.359], [-5.736, 4.207, 15.385], [-3.749, 2.781, 15.397], [-7.72, 5.55, 15.389], [-1.31, 4.166, 16.41], [-5.253, 6.949, 16.429], [1.594, 4.163, 16.417], [-2.289, 6.941, 16.427], [0.151, 6.25, 17.31], [-3.77, 9.028, 17.333], [0.133, 2.082, 17.306], [-3.775, 4.858, 17.327], [-2.318, 2.761, 18.23], [-6.233, 5.542, 18.229], [2.613, 5.565, 18.234], [-1.319, 8.349, 18.24], [0.143, 4.159, 19.168], [-3.775, 6.944, 19.179], [-5.735, 8.328, 19.185], [-1.817, 5.548, 19.17], [0.65, 6.946, 20.097], [-3.273, 9.734, 20.127], [-0.354, 1.382, 20.119], [-4.28, 4.158, 20.114], [-1.827, 3.461, 21.031], [-5.736, 6.246, 21.027], [2.113, 4.867, 21.018], [-1.808, 7.637, 21.037], [-0.369, 5.539, 21.901], [-4.247, 8.321, 21.949], [0.619, 2.786, 21.945], [-3.276, 5.555, 21.926], [-1.855, 1.388, 22.991], [-5.706, 4.162, 22.971], [-7.68, 5.578, 22.925], [-3.786, 2.775, 22.927]]}, "structure_relaxed_in_r2scan": {"lattice_angstrom": [[3.921, 5.545, 0.0], [-7.841, 5.545, 0.0], [2.173, 1.021, 38.155]], "species": ["Ti", "Ti", "Ti", "Ti", "Pt", "Pt", "Pt", "Pt", "Ti", "Ti", "Ge", "Ti", "Ti", "Si", "Ti", "Ti", "Si", "Ge", "Ti", "Si", "Ge", "Si", "Si", "Ti", "Ge", "Si", "Si", "Ge", "Ge", "Ge", "Si", "Si", "Si", "Si", "Ge", "Ge", "Ge", "Si", "Si", "Si", "Ge", "Ge", "Ge", "Si", "Si", "Si", "Ge", "Ge", "Ge", "Si", "Si", "Si", "Ge", "Ge", "Ge", "Si", "Si", "Si", "Ge", "Ge", "Ge", "Si", "Si", "Si", "Ge", "Ge", "Ge", "Si", "Si", "Si", "Ge", "Ge", "Ge", "Si", "Ge", "Si", "Si", "Ge", "Ge", "Ge", "Si", "Ge", "Ge", "Si", "Si", "Si", "Si", "Ti", "Si", "Ge", "Ti", "Ge", "Ti", "Ti", "Ti", "Pt", "Pt", "Pt", "Pt", "Ti", "Ti", "Ti", "Ti", "Ti", "Ti", "Ti", "Ti", "Ti", "Ti", "Ti", "Ti", "Pt", "Pt", "Pt", "Pt", "Ti", "Ti", "Ti", "Ti", "Ti", "Ti", "Ti", "Ti", "Ti", "Ti", "Ti", "Ti", "Pt", "Pt", "Pt", "Pt", "Ti", "Ti", "Ti", "Ti", "Ti", "Ti", "Ti", "Ti"], "cartesian_positions_angstrom": [[-0.592, 3.22, -14.507], [-7.383, 5.926, -14.465], [-3.544, 3.09, -14.421], [-4.475, 5.854, -14.387], [-5.828, 8.009, -13.6], [1.815, 6.635, -13.566], [-2.025, 5.204, -13.537], [-2.111, 9.32, -13.498], [-4.437, 10.236, -12.413], [0.601, 4.472, -12.406], [-0.087, 1.89, -12.295], [-0.585, 7.168, -12.21], [-3.496, 7.137, -12.247], [-4.148, 4.358, -12.166], [-1.961, 3.446, -11.559], [-5.992, 5.977, -11.631], [-5.457, 8.477, -11.082], [1.686, 6.486, -10.869], [-2.546, 9.086, -10.698], [-0.361, 5.106, -10.073], [-2.063, 6.71, -9.872], [-3.985, 5.219, -9.986], [3.826, 5.512, -9.863], [-0.03, 2.528, -9.782], [-5.715, 6.769, -9.23], [-1.887, 2.705, -7.98], [-1.982, 8.202, -7.909], [-3.899, 4.004, -7.899], [-3.899, 9.704, -7.856], [-0.068, 4.308, -7.771], [1.92, 2.908, -7.626], [-3.946, 5.476, -5.935], [-7.835, 5.552, -5.874], [0.024, 5.636, -5.822], [-2.009, 6.906, -5.885], [-5.873, 6.91, -5.814], [1.998, 6.986, -5.922], [-1.96, 8.317, -3.921], [-5.881, 8.317, -3.921], [-1.96, 2.772, -3.921], [-3.921, 4.158, -3.921], [-3.921, 9.703, -3.921], [0.0, 4.158, -3.921], [-3.921, 5.545, -1.96], [0.0, 0.0, -1.96], [0.0, 5.545, -1.96], [-1.96, 6.931, -1.96], [-5.881, 6.931, -1.96], [1.96, 6.931, -1.96], [-1.96, 8.317, 0.0], [-5.881, 8.317, 0.0], [-1.96, 2.772, 0.0], [-3.921, 4.158, 0.0], [-3.921, 9.703, 0.0], [0.0, 4.158, 0.0], [-3.921, 5.545, 1.96], [-7.841, 5.545, 1.96], [0.0, 5.545, 1.96], [-1.96, 6.931, 1.96], [-5.881, 6.931, 1.96], [1.96, 6.931, 1.96], [-1.96, 8.317, 3.921], [1.96, 2.772, 3.921], [-1.96, 2.772, 3.921], [-3.921, 4.158, 3.921], [-3.921, 9.703, 3.921], [0.0, 4.158, 3.921], [-3.927, 5.518, 5.895], [-7.84, 5.558, 5.903], [0.008, 5.535, 5.895], [-1.969, 6.89, 5.803], [-5.866, 6.93, 5.894], [1.964, 6.935, 5.883], [-1.983, 8.373, 7.647], [0.028, 4.113, 7.844], [-1.953, 2.757, 7.857], [-5.868, 8.302, 7.874], [-3.924, 4.143, 7.876], [-3.942, 9.741, 7.896], [-2.057, 6.794, 9.354], [0.005, 5.524, 9.779], [2.034, 6.806, 9.754], [-5.901, 7.003, 9.896], [-4.037, 5.398, 9.945], [-3.794, 10.914, 10.044], [-2.213, 3.192, 11.226], [-1.642, 8.241, 11.256], [-1.882, 5.628, 11.583], [-5.783, 8.264, 12.116], [0.111, 4.163, 12.059], [-0.316, 1.368, 12.149], [-3.739, 7.061, 12.356], [0.544, 6.908, 12.46], [-4.241, 4.367, 12.398], [-3.357, 9.806, 12.504], [2.126, 4.853, 13.529], [-5.803, 6.234, 13.622], [-1.847, 3.453, 13.644], [-1.729, 7.661, 13.71], [-0.355, 5.521, 14.473], [0.608, 2.756, 14.49], [-3.257, 5.546, 14.552], [-4.298, 8.348, 14.631], [-1.829, 1.338, 15.329], [-5.749, 4.208, 15.382], [-3.746, 2.778, 15.373], [-7.725, 5.551, 15.369], [-1.303, 4.179, 16.347], [-5.243, 6.969, 16.382], [1.571, 4.154, 16.351], [-2.3, 6.924, 16.359], [0.147, 6.253, 17.255], [-3.774, 9.037, 17.292], [0.131, 2.087, 17.263], [-3.781, 4.857, 17.27], [-2.332, 2.767, 18.172], [-6.237, 5.553, 18.177], [2.617, 5.583, 18.16], [-1.321, 8.354, 18.181], [0.133, 4.168, 19.118], [-3.779, 6.949, 19.132], [-5.74, 8.343, 19.128], [-1.816, 5.546, 19.11], [0.643, 6.964, 20.043], [-3.282, 9.741, 20.07], [-0.362, 1.383, 20.062], [-4.293, 4.154, 20.067], [-1.832, 3.463, 20.966], [-5.742, 6.254, 20.971], [2.104, 4.881, 20.959], [-1.813, 7.63, 20.968], [-0.386, 5.53, 21.861], [-4.248, 8.316, 21.896], [0.625, 2.812, 21.88], [-3.281, 5.548, 21.887], [-1.858, 1.395, 22.872], [-5.71, 4.17, 22.88], [-7.684, 5.593, 22.83], [-3.8, 2.764, 22.859]]}}], "notes_on_the_results": {"notes": ["in its cell the two crystals have mixed, so the interface isn't abrupt: the barrier there is that of the mixed layer found, and not of the contact's own crystal and face, and the interface energy includes the heat of that reaction, as far as this thin cell and short search let it go", "the search could add or remove atoms at the chemical potentials given, as if from a reservoir, and the interface energy includes what that gained; had the two crystals been their only source, with pure elements left over, the same cells would give 0.26 J/m², or less if those elements reacted in turn"]}, "run_times": ["structure search with the learned potential PET-MAD (139 atoms): 592 s on 16 vCPUs (Intel Xeon).", "r²SCAN relaxation in our DFT code (139 atoms): 260 s on 16 vCPUs (Intel Xeon).", "r²SCAN single point in our DFT code (139 atoms): 681 s on 16 vCPUs (AMD EPYC)."]}